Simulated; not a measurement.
{"formula": "PtSi3P2", "space_group": "P1", "property": "point defect", "of": {"defect": "S on P's site", "site": ["P", "1a", 0.6423, 0.9778, 0.7593]}, "method": {"name": "r²SCAN supercell at one k-point, searched from several starting structures in PBEsol, corrected for its size, and set against HSE06's band edges", "program": "VASP 6.6.1, with our DFT code for the band edges and the permittivity, and pydefect 0.10.1 for the correction"}, "notes": ["This method can miss carriers that trap themselves on low-spin Co in its oxides, so it may miss one on Pt here, and a shallow level may in truth be deep.", "Only the nearest neighbours are listed, so longer bonds may be left out."], "structure": {"cell": {"a": 4.868, "b": 5.502, "c": 8.104, "alpha": 91.51, "beta": 93.48, "gamma": 108.03}, "sites": [["Pt", "1a", 0, 0, 0], ["Pt", "1a", 0.1471, 0.283, 0.442], ["Si", "1a", 0.2045, 0.7375, 0.8379], ["Si", "1a", 0.3245, 0.0389, 0.2457], ["Si", "1a", 0.5012, 0.3092, 0.6743], ["Si", "1a", 0.7083, 0.6155, 0.1107], ["Si", "1a", 0.8134, 0.2471, 0.1961], ["Si", "1a", 0.8156, 0.8932, 0.5152], ["P", "1a", 0.339, 0.403, 0.9203], ["P", "1a", 0.4431, 0.682, 0.3273], ["P", "1a", 0.6423, 0.9778, 0.7593], ["P", "1a", 0.9427, 0.5554, 0.6046]], "relaxed_in": "r²SCAN", "starting_structure": "a calculated one from the Materials Project"}, "values": {"host_band_gap_eV": 1.02, "stable_charges": [1, 0], "transition_levels": [{"charges": "+1/0", "above_valence_band_eV": 1.01, "below_conduction_band_eV": 0.01, "kind": "shallow donor"}], "formation_energy_with_fermi_level_at_valence_band_top_eV": {"+1": 0.13, "0": 1.14, "-1": 2.34}, "formation_energy_with_fermi_level_in_mid_gap_eV": 0.64, "growth_for_these_energies": {"favours_the_defect": "most", "chemical_potentials_from_elements_at_0_K_eV": {"S": -1.14, "P": -0.69}, "in_equilibrium_with": ["elemental Si", "solid PtSi from the Materials Project", "solid SiS₂ from the Materials Project"]}}, "ground_state": {"method": "r²SCAN", "program": "our DFT code", "energy_above_hull_meV_per_atom": 0, "magnetic_order": "none"}, "notes_on_the_results": {"notes": ["Charges from +1 to −1 were calculated, in a supercell of 48 atoms whose images lie 9.7 Å apart. There, at one mean-value k-point, away from Γ, VASP relaxed 13 defect structures with PBEsol, and then, with r²SCAN, the best at each charge that the defect held. A relaxation stops, often at its first step in the second functional, once it is predicted to gain under 4 meV more in the first or 8 meV in the second, and that gain is counted. One that runs out of steps may have up to 50 meV left. The size correction (after Kumagai and Oba) uses a static permittivity of 17.3 to 18.7 by axis. Of three sites it is on the one that is lowest at a charge of +1, by 0.04 and 0.08 eV in PBEsol. Its other charges were started only there, and on another site its levels may differ. Of the four sites that P has, only three were calculated.", "Aligned by the mean electrostatic potential, HSE06's valence-band top lies 0.24 eV below r²SCAN's, and its conduction-band bottom 0.06 eV above r²SCAN's, whose gap is 0.72 eV with the supercell's settings. These values leave out spin–orbit coupling, which narrows the ground state's gap by 0.02 eV. Unless it is said below, a deep level stays put while those edges move, so its depth changes by that edge's shift.", "The level (+1/0) is shallow: no deeper state of its electron was found by a search that began in PBEsol, and a hydrogen-like model with a calculated band mass of 0.25 free-electron masses binds it by roughly 0.01 eV. No negative state was found to be stable in the gap (though the crossing (+1/−1) lies only 0.09 eV inside the conduction band).", "At a charge of +1, it has 3 Si at 2.25 to 2.33 Å and 1 Pt at 2.67 Å, where P had 3 Si at 2.25 to 2.29 Å and 1 Pt at 2.51 Å.", "At a charge of −1 it or the atoms near it can rearrange, but the best such structure that was found misses being stable by 0.18 eV where it comes nearest: it has 2 Si at 2.20 Å, where P had 3 Si at 2.25 to 2.29 Å and 1 Pt at 2.51 Å (of which 1 Pt is now 2.76 Å away and 1 Si is now 3.00 Å away), and one Si atom has moved 0.8 Å away from the defect's site.", "The remaining notes are on the crystal's structure and ground state.", "At its size, the gap in r²SCAN is typically 20 to 40% too narrow, by our tests, and can be under half the real one."], "on_the_method": {"known_error": "Twenty donors' levels were 0.15 eV from measured ones on average, but the seven deeper than 0.1 eV were 0.4 off and the worst 1.4; formation energies were 0.5 eV off for Schottky and Frenkel pairs, nearly all in halides, and a like calculation of neutral oxygen vacancies was 0.8 eV off."}}, "run_times": {"this_property": ["Our DFT code, r²SCAN single point (12 atoms, 48 k-points): 16 s on 4 vCPUs (AMD EPYC).", "Our DFT code, HSE06 single point with band energies (12 atoms, 80 k-points, bands at 7 k-points): 3.8 min on 16 vCPUs (AMD EPYC).", "Our DFT code, r²SCAN single point with band energies (12 atoms, 96 k-points, bands at 4 k-points): 19 s on 4 vCPUs (AMD EPYC).", "Our DFT code, r²SCAN DFPT Γ-point phonons, permittivity and Born charges with their ground state (12 atoms, 120 k-points, further k-points of its own for the field's response): 2.0 min on 16 vCPUs (AMD EPYC).", "pydefect, finite-size charge corrections, 12 runs: 2 to 3 s each on 4 vCPUs (AMD EPYC), summing to 25 s.", "Its runs, timed or not, include those on the perfect crystal, and any on an element, but not those behind its hull of competing phases."]}}